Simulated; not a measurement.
{"formula": "K5WO6", "space_group": "C2/m", "property": "orbital make-up of the electronic states", "method": {"name": "r²SCAN, with Löwdin's projections of the states", "program": "our DFT code", "known_error": "In our tests on 61 crystals, our DFT code and VASP agreed within 0.05 eV on a centre and 1 point on a share nine times in ten, but another choice of orbitals often changes a share by 10 to 60% of itself, and typically moves a centre by 0.1 eV, or by 0.3 for an early metal's d and 0.7 for a metal's p."}, "notes": ["Our DFT code projects the states on free atoms' orbitals, made orthogonal by Löwdin's method, and our own script averages over energy, so counts and shares are approximate.", "A shell's centre is the mean energy of the middle 80% of its filled states, over all its element's atoms, and its marks are the means around their 10% and 90% points. Its count includes its share of the bonds, so a formally empty shell has one too.", "What a shell has below the lowest energy that is counted, as in the 2s bands of N, O and F, is left out, so its count can be short.", "Energies are from the Fermi level, and states are counted down to −12 eV, or −17 for K 3p. A shell may have gaps between its marks, so its centre is a mean and needn't be a level. Weight in a distant band can pull a mark far out, and the centre too.", "Densities of states are of both spins, and are converged to about 5%, except beside narrow peaks and in dips. Those at the Fermi level are averaged over about 0.1 eV, so beside a steep edge they take in its tail.", "The empty d shell of K isn't projected on, though those of Ca, Sr and Ba are. So the other atoms' figures take in part of that weight, and can read up to about a fifth higher than they would beside one of those three.", "The rest of the states lies in shells that aren't named, such as most elements' outer s, or in no orbital, as between the atoms. Most metals' empty p shells aren't projected on, so their neighbours' counts and shares take in part of that weight.", "These states are calculated without spin–orbit coupling, which would split W 5d.", "The remaining notes are on the crystal's structure and ground state.", "Without a U, r²SCAN can turn an insulating oxide or halide with moments into a metal.", "r²SCAN can give a metal moments that are too large, or that the real one lacks, and can choose the wrong order."], "caution": "The crystal's structure or ground state is in some doubt; see the notes after the results.", "structure": {"cell": {"a": 6.393, "b": 10.952, "c": 6.218, "beta": 110.75}, "sites": [["K", "2a", 0, 0, 0], ["K", "4g", 0, 0.3292, 0], ["K", "4h", 0, 0.167, 0.5], ["W", "2d", 0, 0.5, 0.5], ["O", "4i", 0.3176, 0, 0.691], ["O", "8j", 0.189, 0.3751, 0.6946]], "relaxed_in": "r²SCAN", "starting_structure": "a calculated one from the Alexandria database"}, "values": {"filled_shells": {"K 3p": {"electrons_per_atom": 5.9, "centre_eV": -12.34, "lower_mark_eV": -12.8, "upper_mark_eV": -11.9}, "W 5d": {"electrons_per_atom": 3.0, "centre_eV": -3.6, "lower_mark_eV": -3.9, "upper_mark_eV": -3.3}, "O 2p": {"electrons_per_atom": 5.0, "centre_eV": -1.65, "lower_mark_eV": -3.7, "upper_mark_eV": -0.4}}, "states_at_the_fermi_level_per_eV_per_atom": 0.66, "mean_states_per_eV_per_atom_in_ranges_from_the_fermi_level": {"−1.5 to 0 eV": 0.94, "−0.3 to 0 eV": 0.58, "0 to 0.3 eV": 0.29, "0 to 1.5 eV": 0.057}, "shares_at_the_fermi_level_percent": {"O 2p": 97, "the rest": 3}, "states_at_the_fermi_level_per_eV_per_atom_of_its_element": {"W 5d": 0.004, "O 2p": 1.29}}, "ground_state": {"method": "r²SCAN", "program": "our DFT code", "energy_above_hull_meV_per_atom": 92, "magnetic_order": "ferromagnetic", "kind_of_order_is_decided_in_this_method": false}, "notes_on_the_results": {"notes": ["Within 1.5 eV of the Fermi level the density of states, per eV and atom and averaged over about 0.1 eV, is highest (1.68) at −0.75 eV. It stays above half of that from −1.13 to −0.38 eV. Within 1.5 eV of the Fermi level it is lowest (0.000) at the upper end of that range.", "The remaining notes are on the crystal's structure and ground state.", "The magnetic order is undecided, since the lowest states are too close to rank with confidence.", "The ground state's Fermi level lies about 0.2 eV below a gap of about 3.7 eV, with 1 hole between them for every 12 atoms."]}, "run_times": {"this_property": ["Our DFT code, r²SCAN single point with density of states (12 atoms, 294 k-points, 2,028-point k-mesh for the density of states, spin-polarised): 2.1 min on 16 vCPUs (Intel Xeon)."]}}